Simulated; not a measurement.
{"formula": "Na2LiI2Br", "space_group": "Cmc2_1", "property": "relaxed structure and formation energy", "method": {"name": "r²SCAN+rVV10", "program": "our DFT code"}, "notes": ["The values with spin–orbit coupling rest on a further run, with no atom moved. All the others leave it out. In our tests on six compounds, our DFT code and VASP differed by 0.01 eV per atom on average in the coupling's effect on the formation energy.", "The hull is built from a list of measured and predicted phases of these elements, in the same method. Most of those were relaxed by a learned potential and then loosely by DFT, which in a few left the potential's cell as it was.", "The formation energy is relative to bcc Na, bcc Li, solid I₂ and solid Br₂.", "Our list of phases has no other structure of this formula, so none was compared.", "The gap of a halide in r²SCAN+rVV10 is typically 25 to 35% too narrow, by our tests.", "With spin–orbit coupling a gap in r²SCAN+rVV10 is usually too narrow, so it needn't be nearer the real one than the gap without."], "caution": "Some of these results are doubtful; see the notes after them.", "values": {"formation_energy_eV_per_atom": -1.528, "energy_above_hull_meV_per_atom": 32, "cohesive_energy_eV_per_atom": 2.91, "band_gap_eV": 4.67, "gap_is_direct": true, "least_direct_gap_eV": 4.67, "density_g_per_cm3": 3.57, "volume_Å3_per_atom": 29.97, "magnetic_order": "none", "formation_energy_with_spin_orbit_eV_per_atom": -1.517, "band_gap_with_spin_orbit_eV": 4.37, "least_direct_gap_with_spin_orbit_eV": 4.37, "dimensions_of_bonding": 3, "is_polar": true, "nearest_neighbours_Å": {"Li–Br": 2.54, "Na–Br": 2.87, "Li–I": 2.91}, "neighbours": {"Na": "1 Br at 2.87 Å and 5 I (2 at 3.17, 2 at 3.20 and 1 at 3.22 Å) [NaBrI₅ octahedron, angles 85 to 93°]", "Li": "2 Br at 2.54 Å (113° apart) and 2 I at 2.91 Å [LiBr₂I₂, with angles of 98, 99, 113 and 148°]", "I": "1 Li at 2.91 Å and 5 Na (2 at 3.17, 2 at 3.20 and 1 at 3.22 Å)", "Br": "2 Li at 2.54 Å (97° apart) and 2 Na at 2.87 Å"}, "shortest_distances_of_other_pairs_Å": {"Li–Li": 3.81, "Na–Li": 3.93}, "lowest_mixture_of_other_formulas": [{"formula": "NaI", "space_group": "Fm-3m", "share_of_atoms": 0.667, "formation_energy_eV_per_atom": -1.472, "structure_is_from": "the Materials Project"}, {"formula": "LiBr", "space_group": "Fm-3m", "share_of_atoms": 0.333, "formation_energy_eV_per_atom": -1.736, "structure_is_from": "the Materials Project"}], "energy_above_that_mixture_meV_per_atom": 32}, "structure": {"cell": {"a": 17.701, "b": 6.382, "c": 6.367}, "sites": [["Na", "8b", 0.1615, 0.2487, 0], ["Li", "4a", 0, 0.3358, 0.4136], ["I", "8b", 0.158, 0.2476, 0.502], ["Br", "4a", 0, 0.2801, 0.0187]], "relaxed_in": "r²SCAN+rVV10", "before_relaxation": {"source": "a calculated one from the Alexandria database", "space_group": "Cmc2_1", "cell": {"a": 15.415, "b": 8.546, "c": 6.612}, "sites": [["Na", "8b", 0.1572, 0.18, 0], ["Li", "4a", 0, 0.3584, 0.4158], ["I", "8b", 0.1526, 0.1876, 0.5061], ["Br", "4a", 0, 0.3603, 0.0318]]}}, "notes_on_the_results": {"notes": ["DFT reaches this structure both by itself and after a learned potential has taken the relaxation's first steps. No distortion of lower symmetry was looked for, except any that an order of spins or orbitals brings, so the crystal may be unstable against one.", "The crystal's relaxation moved far from the starting structure.", "Through its 5 I and 1 Br, Na shares edges with 8 Na and 2 Li, and corners with 5 Na (Na–Br/I–Na 171 to 178°) and 3 Li. Through its 2 I and 2 Br, Li shares edges with 4 Na, and corners with 6 Na and 2 Li (Li–Br–Li 97°).", "No moments survive from a start with parallel spins.", "The band gap is direct, at Γ."], "on_the_method": {"known_error": "On compounds with a large volume per atom in our tests, it missed measured formation enthalpies by 0.06 eV per atom and volumes by 1.7% on average. Its competing phases and elements may have used any of our builds. Put on one zero, their energies agreed within 0.13 meV per atom in nine of ten, but about one magnetic run in fifty ended in another state."}}, "run_times": {"relaxation_and_ground_state": ["The learned potential PET-MAD, first guess at the structure, which DFT may not use (12 atoms): 11 s on 4 vCPUs (Intel Xeon).", "Our DFT code, r²SCAN+rVV10 single point, 4 runs (12 atoms): from 14 s (3×3×3 k-mesh) to 43 s (36 k-points, spin-polarised) on 4 vCPUs (Intel Xeon), summing to 2.2 min.", "Our DFT code, r²SCAN+rVV10 relaxation (12 atoms, 36 k-points, 5 steps): 10 s on 16 vCPUs (Intel Xeon).", "Our DFT code, r²SCAN+rVV10 relaxation, 2 runs (12 atoms): 18 s (3×3×3 k-mesh, 2 steps) and 42 s (16 k-points, 9 steps) on 4 vCPUs (Intel Xeon).", "Our DFT code, r²SCAN+rVV10 single point with band energies (12 atoms, 36 k-points, bands at 51 k-points): 12 s on 16 vCPUs (Intel Xeon).", "Our DFT code, r²SCAN+rVV10 single point with band energies (12 atoms, 36 k-points, bands at 4 k-points): 19 s on 4 vCPUs (Intel Xeon).", "Our DFT code, r²SCAN+rVV10+SOC single point with band energies, 2 runs (12 atoms, 3×3×3 k-mesh): 12 s (with a search for the band edges over many further k-points) and 19 s (bands at 10 k-points) on 16 vCPUs (Intel Xeon).", "Together these used 29 vCPU-minutes."]}}